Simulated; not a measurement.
{"series": "Al on Ge's site in different crystals, at a charge of −1, as a scatterer of heat", "what_changes": "the host, in order of its own conductivity", "about": "These values are gathered from the members' own records, and the series may have further members that aren't given here. A pair of members is compared in the methods that have both. The methods disagree on it if two put it in opposite orders, each by more than any stated margin, and it's otherwise too close to tell if one is within that margin. Signs are counted likewise. A percentage is null where the mean size is within the margin. Agreement between methods doesn't show that they're right.", "quantities": [{"quantity": "the thermal resistivity that 1e20 defects per cm³ add at 300 K, in m K/kW", "methods_and_checks": ["Each value is from VASP's force constants in that method, our T-matrix for one defect, and phono3py's Boltzmann equation, with our own sum over the three lowest branches. HSE06 and PBEsol take part of their force constants from r²SCAN, so the three aren't independent. Scattering by free carriers is left out, and for dopants that give them the measured added resistivity is typically four times r²SCAN's. For other impurities r²SCAN's is typically off by a factor of 1.6, either way. Both missed our pass mark of 1.5. Defects nearly always lower the conductivity, so the tally of signs says little here."], "members": [{"member": "rutile GeO2", "r²SCAN": 1.43, "HSE06": 1.43, "PBEsol": 1.76}, {"member": "Ge", "r²SCAN": 3.23, "HSE06": 3.07, "PBEsol": 3.8}, {"member": "ordered SiGe", "r²SCAN": 3.63, "HSE06": 3.49, "PBEsol": 3.94}], "agreement": {"all methods": {"on_each_member's_sign": {"agree": 3, "disagree": 0}, "on_each_pair's_order": {"agree": 3, "disagree": 0}}, "HSE06 against r²SCAN": {"on_each_member's_sign": {"agree": 3, "disagree": 0}, "on_each_pair's_order": {"agree": 3, "disagree": 0}, "mean_difference": -0.1, "mean_absolute_difference_as_percent_of_the_mean_size": 3.6, "mean_absolute_difference_in_changes_between_members_as_percent_of_their_mean_size": 7.3}, "PBEsol against r²SCAN": {"on_each_member's_sign": {"agree": 3, "disagree": 0}, "on_each_pair's_order": {"agree": 3, "disagree": 0}, "mean_difference": 0.403, "mean_absolute_difference_as_percent_of_the_mean_size": 14.6, "mean_absolute_difference_in_changes_between_members_as_percent_of_their_mean_size": 11.8}}}, {"quantity": "the fall in the conductivity, as a mean over directions, at 300 K with 1e20 defects per cm³, in per cent", "methods_and_checks": ["Each value is from VASP's force constants in that method, our T-matrix for one defect, and phono3py's Boltzmann equation, with our own sum over the three lowest branches. HSE06 and PBEsol take part of their force constants from r²SCAN, so the three aren't independent. Scattering by free carriers is left out, and for dopants that give them the measured added resistivity is typically four times r²SCAN's. For other impurities r²SCAN's is typically off by a factor of 1.6, either way. Both missed our pass mark of 1.5. Defects nearly always lower the conductivity, so the tally of signs says little here."], "members": [{"member": "rutile GeO2", "r²SCAN": 7.1, "HSE06": 6.9, "PBEsol": 7.3}, {"member": "Ge", "r²SCAN": 15.7, "HSE06": 16.3, "PBEsol": 15.5}, {"member": "ordered SiGe", "r²SCAN": 31.7, "HSE06": 31.8, "PBEsol": 29.7}], "agreement": {"margin": 1.0, "all methods": {"on_each_member's_sign": {"agree": 3, "disagree": 0}, "on_each_pair's_order": {"agree": 3, "disagree": 0}}, "HSE06 against r²SCAN": {"on_each_member's_sign": {"agree": 3, "disagree": 0}, "on_each_pair's_order": {"agree": 3, "disagree": 0}, "mean_difference": 0.167, "mean_absolute_difference_as_percent_of_the_mean_size": 1.7, "mean_absolute_difference_in_changes_between_members_as_percent_of_their_mean_size": 3.3}, "PBEsol against r²SCAN": {"on_each_member's_sign": {"agree": 3, "disagree": 0}, "on_each_pair's_order": {"agree": 3, "disagree": 0}, "mean_difference": -0.667, "mean_absolute_difference_as_percent_of_the_mean_size": 4.4, "mean_absolute_difference_in_changes_between_members_as_percent_of_their_mean_size": 8.9}}}, {"quantity": "the guest's mean stiffness against being moved alone, as a change in per cent from that of the atom that it replaces", "methods_and_checks": ["Each value is from VASP's force constants in that method, our T-matrix for one defect, and phono3py's Boltzmann equation, with our own sum over the three lowest branches. HSE06 and PBEsol take part of their force constants from r²SCAN, so the three aren't independent. Scattering by free carriers is left out, and for dopants that give them the measured added resistivity is typically four times r²SCAN's. For other impurities r²SCAN's is typically off by a factor of 1.6, either way. Both missed our pass mark of 1.5."], "members": [{"member": "rutile GeO2", "r²SCAN": -32.0, "HSE06": -32.0, "PBEsol": -30.0}, {"member": "Ge", "r²SCAN": -7.0, "HSE06": -9.0, "PBEsol": -7.0}, {"member": "ordered SiGe", "r²SCAN": -8.0, "HSE06": -10.0, "PBEsol": -8.0}], "agreement": {"margin": 2.0, "all methods": {"on_each_member's_sign": {"agree": 3, "disagree": 0}, "on_each_pair's_order": {"agree": 2, "disagree": 0, "too_close_to_tell": 1}}, "HSE06 against r²SCAN": {"on_each_member's_sign": {"agree": 3, "disagree": 0}, "on_each_pair's_order": {"agree": 2, "disagree": 0, "too_close_to_tell": 1}, "mean_difference": -1.33, "mean_absolute_difference_as_percent_of_the_mean_size": 8.5, "mean_absolute_difference_in_changes_between_members_as_percent_of_their_mean_size": 8.0}, "PBEsol against r²SCAN": {"on_each_member's_sign": {"agree": 3, "disagree": 0}, "on_each_pair's_order": {"agree": 2, "disagree": 0, "too_close_to_tell": 1}, "mean_difference": 0.667, "mean_absolute_difference_as_percent_of_the_mean_size": 4.3, "mean_absolute_difference_in_changes_between_members_as_percent_of_their_mean_size": 8.0}}}]}